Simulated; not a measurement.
{"formula": "SrCN2", "space_group": "R-3m", "property": "relaxed structure and ground state", "method": {"name": "BEEF-vdW", "program": "VASP 6.6.1", "in_general": "The crystal is relaxed with density functional theory in VASP, a plane-wave PAW code, using BEEF-vdW, a nonlocal van der Waals functional that was trained on molecules, solids and surfaces, with spin. DFT starts from a learned potential's guess (PET-MAD or PET-OMat) where that lies near the starting structure, and from the starting structure too where the guess goes far. A few collinear magnetic orders are tried wherever a moment survives, and the relaxation keeps the starting symmetry unless such an order lowers it. All this is at 0 K, for perfectly ordered crystals, without zero-point energy, spin–orbit coupling or a Hubbard U. VASP gives the energies, forces and stresses, and our own optimiser moves the atoms and the cell, with the stress corrected for the finite cutoff."}, "values": {"volume_Å3_per_atom": 17.77, "density_g_per_cm3": 2.98, "formation_energy_eV_per_atom": -0.904, "band_gap_eV": 3.24, "least_direct_gap_eV": 4.14, "magnetic_order": "none"}, "structure": {"cell": {"a": 4.023, "c": 15.216}, "sites": [["Sr", "3a", 0, 0, 0], ["C", "3b", 0, 0, 0.5], ["N", "6c", 0, 0, 0.4188]], "relaxed_in": "BEEF-vdW", "starting_structure": "a measured one from the Crystallography Open Database", "before_relaxation": {"space_group": "R-3m", "cell": {"a": 3.973, "c": 15.028}, "sites": [["Sr", "3a", 0, 0, 0], ["C", "3b", 0, 0, 0.5], ["N", "6c", 0, 0, 0.418]]}}, "measured": ["Measured at an unlisted temperature: a = 3.973 Å and c = 15.028 Å (Liao and Dronskowski, Acta Crystallographica E, 2004; COD 2204347). The relaxed volume is 3.8% larger. In the measured cell, the relaxed fractional coordinates put every atom within 0.02 Å of its measured place."], "notes_on_the_results": {"notes": ["Relaxed SrCN₂: space group R-3m, 4 atoms in the primitive cell, 17.77 Å³ per atom, 2.98 g/cm³", "Neighbours: Sr has 6 N at 2.66 Å [SrN₆ octahedron, angles 82 to 98°]. C has 2 N at 1.24 Å (180° apart). N has 1 C at 1.24 Å and 3 Sr at 2.66 Å.", "Formation energy: −0.904 eV per atom, from fcc Sr (space group Fm-3m), graphite (space group P6_3/mmc) and N₂ molecules.", "Magnetism: no moments survive from a start with parallel spins.", "Band gap (BEEF-vdW): 3.24 eV, indirect, from the zone-boundary point k = (0, 0, 1.5) to Γ. The least direct gap is 4.14 eV, at a point near k = (0, 0, 0.39). Here k is in the reciprocal axes of the conventional cell."]}, "run_times": {"this_calculation": ["VASP, BEEF-vdW single point, 2 runs (4 atoms): 22 s (108 k-points, spin-polarised, light settings) and 24 s (320 k-points) on 16 vCPUs.", "The learned potential PET-OMat, finite-difference Hessian to precondition DFT's relaxation (4 atoms): 8 s on 4 vCPUs (Intel Xeon).", "VASP, BEEF-vdW relaxation (4 atoms, 108 k-points, 3 steps): 47 s on 16 vCPUs (Intel Xeon).", "VASP, BEEF-vdW single point with band energies (4 atoms, 196 k-points, bands at 115 k-points): 37 s on 16 vCPUs (Intel Xeon).", "Together these used 35 vCPU-minutes."]}}